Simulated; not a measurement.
{"formula": "TlCu3Br8", "space_group": "Pm", "property": "electric field gradients and quadrupole couplings", "method": {"name": "r²SCAN+U+rVV10 (U = 3 eV on Cu)", "program": "dft", "known_error": "In our tests on 74 crystals, none a known magnet or with a U, 83 quadrupole couplings lay typically 10% from the measured ones, but small ones can be far off, and in four salts with nearly degenerate d orbitals Fe's Mössbauer splittings were mostly 1.6 to 3 times too large."}, "notes": ["The gradients are for atoms at rest. Vzz is the tensor's principal value of largest size. A coupling is the size of eQVzz/h, for the isotope's tabulated quadrupole moment Q (Stone, IAEA, INDC(NDS)-0833, 2021). A site's number counts its element's sites in the structure's order.", "Spin–orbit coupling is left out, which can move the gradients at and beside Tl. In our tests it moved some heavy elements' by next to nothing, and Bi's in Bi₂Se₃ by over half.", "We haven't compared a gradient at Tl with measurement, so the known error doesn't cover it.", "The gradients are those of the magnetic state, whose order, uneven filling of the orbitals or slight distortion can give a site a gradient or an asymmetry that the structure's symmetry forbids. Where it makes a site's atoms differ, the largest is given. An NQR line leaves out the hyperfine field of that order, which would split it.", "The remaining notes are on the crystal's structure and ground state.", "r²SCAN+U+rVV10 can choose the wrong magnetic order, or give one to a crystal that really has none."], "caution": "Some of these results are doubtful; see the notes after them.", "values": {"sites": {"Tl": {"Vzz_1e21_V_per_m2": -4.4, "asymmetry": 0.31}, "Cu1": {"Vzz_1e21_V_per_m2": -1.76, "asymmetry": 0.49, "Vzz_axis": "towards a neighbouring Br", "isotope": "63Cu", "quadrupole_coupling_size_MHz": 9.36, "highest_NQR_line_MHz": 4.86}, "Cu2": {"Vzz_1e21_V_per_m2": -10.7, "asymmetry": 0.11, "Vzz_axis": "at 86° to its shortest bond (to Br)", "isotope": "63Cu", "quadrupole_coupling_size_MHz": 57.0, "highest_NQR_line_MHz": 28.5}, "Cu3": {"Vzz_1e21_V_per_m2": -6.26, "asymmetry": 0.17, "Vzz_axis": "at 87° to its shortest bond (to Br)", "isotope": "63Cu", "quadrupole_coupling_size_MHz": 33.3, "highest_NQR_line_MHz": 16.7}, "Br1": {"Vzz_1e21_V_per_m2": 43.0, "asymmetry": 0.51, "isotope": "79Br", "quadrupole_coupling_size_MHz": 321, "highest_NQR_line_MHz": 167}, "Br2": {"Vzz_1e21_V_per_m2": -31.9, "asymmetry": 0.36, "isotope": "79Br", "quadrupole_coupling_size_MHz": 238, "highest_NQR_line_MHz": 122}, "Br3": {"Vzz_1e21_V_per_m2": -30.6, "asymmetry": 0.36, "isotope": "79Br", "quadrupole_coupling_size_MHz": 228, "highest_NQR_line_MHz": 117}, "Br4": {"Vzz_1e21_V_per_m2": -11.0, "asymmetry": 0.12, "isotope": "79Br", "quadrupole_coupling_size_MHz": 82.0, "highest_NQR_line_MHz": 41.1}, "Br5": {"Vzz_1e21_V_per_m2": -25.3, "asymmetry": 0.12, "isotope": "79Br", "quadrupole_coupling_size_MHz": 189, "highest_NQR_line_MHz": 94.8}, "Br6": {"Vzz_1e21_V_per_m2": -32.9, "asymmetry": 0.31, "isotope": "79Br", "quadrupole_coupling_size_MHz": 245, "highest_NQR_line_MHz": 125}, "Br7": {"Vzz_1e21_V_per_m2": -25.9, "asymmetry": 0.21, "isotope": "79Br", "quadrupole_coupling_size_MHz": 193, "highest_NQR_line_MHz": 97.2}, "Br8": {"Vzz_1e21_V_per_m2": -24.8, "asymmetry": 0.61, "isotope": "79Br", "quadrupole_coupling_size_MHz": 185, "highest_NQR_line_MHz": 97.9}}}, "structure": {"cell": {"a": 9.297, "b": 3.674, "c": 9.78, "beta": 104.29}, "sites": [["Tl", "1a", 0, 0, 0], ["Cu", "1a", 0.235, 0, 0.4496], ["Cu", "1b", 0.5758, 0.5, 0.8329], ["Cu", "1b", 0.8048, 0.5, 0.4058], ["Br", "1a", 0.2453, 0, 0.2063], ["Br", "1a", 0.4636, 0, 0.9346], ["Br", "1a", 0.6279, 0, 0.3529], ["Br", "1a", 0.7255, 0, 0.7591], ["Br", "1a", 0.9851, 0, 0.4895], ["Br", "1b", 0.0936, 0.5, 0.8341], ["Br", "1b", 0.3707, 0.5, 0.5721], ["Br", "1b", 0.8403, 0.5, 0.1181]], "relaxed_in": "r²SCAN+U+rVV10 (U = 3 eV on Cu)", "starting_structure": "a calculated one from the Alexandria database"}, "ground_state": {"method": "r²SCAN+U+rVV10", "program": "dft", "energy_above_hull_meV_per_atom": 69, "magnetic_order": "ferromagnetic"}, "notes_on_the_results": {"notes": ["At Cu1, a coarser mesh of k-points changes the gradient by 17%.", "By Löwdin's projections, Cu1's d orbitals hold 9.80 electrons, and dxy + dx²−y² − (dxz + dyz)/2 − dz² is −0.02, with z along the axis of Vzz; Cu2's d orbitals hold 9.57 electrons, and dxy + dx²−y² − (dxz + dyz)/2 − dz² is −0.39, with z along the axis of Vzz; Cu3's d orbitals hold 9.61 electrons, and dxy + dx²−y² − (dxz + dyz)/2 − dz² is −0.34, with z along the axis of Vzz. These counts move charge from anions to cations, so they compare only between sites with like neighbours, and to about 0.03 electron. A positive imbalance makes Vzz more positive, but uneven p orbitals, which aren't counted, often outweigh it.", "At Tl, Br1, Br2, Br3, Br4, Br5, Br6, Br7 and Br8, a coarser mesh of k-points may change the gradient by up to a quarter, or by 0.04 × 10²¹ V/m² where it is small.", "The remaining notes are on the crystal's structure and ground state.", "The crystal's relaxation began in space group Cm with 12 atoms in the primitive cell, and didn't keep that symmetry.", "The electrons with a U may settle in several states, and this is the lowest that a search found in this cell.", "The crystal comes out as a metal with its U, which suits insulators: a U favours moments, and an order of charges or orbitals that would open a gap can be missed."]}, "run_times": {"this_property": ["r²SCAN+U+rVV10 single point with electric field gradients (24 atoms, 315 k-points, spin-polarised): 7.3 min on 32 vCPUs (Intel Xeon).", "r²SCAN+U+rVV10 single point with electric field gradients (24 atoms, 150 k-points, spin-polarised): 4.8 min on 16 vCPUs (AMD EPYC).", "r²SCAN+U+rVV10 single point (24 atoms, 160 k-points, spin-polarised): 14 min on 16 vCPUs (Intel Xeon).", "Together these used 8.9 vCPU-hours."]}}